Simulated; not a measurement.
{"formula": "LaSb3O9", "space_group": "Cmcm", "property": "point defect", "of": {"defect": "Cl on O's site", "site": ["O", "8f", 0, 0.1638, 0.6151]}, "method": {"name": "r²SCAN supercell at one k-point, searched from several starting structures in PBEsol, corrected for its size, and set against HSE06's band edges", "program": "VASP 6.6.1, with our DFT code for the band edges and the permittivity, and pydefect 0.10.1 for the correction", "known_error": "Twenty donors' levels were 0.15 eV from measured ones on average, but the seven deeper than 0.1 eV were 0.4 off and the worst 1.4; formation energies were 0.5 eV off for Schottky and Frenkel pairs, nearly all in halides, and a like calculation of neutral oxygen vacancies was 0.8 eV off."}, "notes": ["The remaining notes are on the crystal's structure and ground state.", "The gap in r²SCAN is typically 20 to 30% too narrow, by our tests."], "caution": "Some of these results are doubtful; see the notes after them.", "values": {"host_band_gap_eV": 3.51, "stable_charges": [1, 0], "further_charges_may_be_stable": true, "transition_levels": [{"charges": "+1/0", "above_valence_band_eV": null, "below_conduction_band_eV": null}], "formation_energy_with_fermi_level_at_valence_band_top_eV": {"+1": -0.99, "0": null, "-1": 5.64}, "formation_energy_with_fermi_level_in_mid_gap_eV": 0.76, "growth_for_these_energies": {"favours_the_defect": "most", "chemical_potentials_from_elements_at_0_K_eV": {"Cl": -1.2, "O": -1.51}, "in_equilibrium_with": ["Cl₂ gas at 1000 K and 1 bar", "solid LaSbO₄ from the Materials Project", "solid LaSb₅O₁₂ from the Materials Project"]}, "unpaired_electrons": {"+1": 0, "0": 1}}, "structure": {"cell": {"a": 6.556, "b": 8.894, "c": 11.816}, "sites": [["La", "4c", 0, 0.2552, 0.25], ["Sb", "4a", 0, 0, 0], ["Sb", "8f", 0, 0.3783, 0.5917], ["O", "4c", 0, 0.5607, 0.25], ["O", "8f", 0, 0.1638, 0.6151], ["O", "8f", 0, 0.3961, 0.074], ["O", "16h", 0.196, 0.112, 0.0984]], "relaxed_in": "r²SCAN", "starting_structure": "a measured one from the Crystallography Open Database"}, "ground_state": {"method": "r²SCAN", "program": "our DFT code", "energy_above_hull_meV_per_atom": 0, "magnetic_order": "none"}, "notes_on_the_results": {"notes": ["Charges from +1 to −1 were calculated, in a supercell of 104 atoms whose images lie 11.0 Å apart. There, at one mean-value k-point, away from Γ, VASP relaxed 14 defect structures with PBEsol, and then, with r²SCAN, the best at each charge that the defect held. A relaxation stops, often at its first step in the second functional, once it is predicted to gain under 4 meV more in the first or 8 meV in the second, and that gain is counted. One that runs out of steps may have up to 50 meV left. The size correction (after Kumagai and Oba) uses a static permittivity of 12.7 to 19.9 by axis. Of three sites it is on the one that is lowest at a charge of +1, by 0.55 and 1.12 eV in PBEsol. Its other charges were started only there, and on another site its levels may differ. Of the five sites that O has, only three were calculated.", "Aligned by the mean electrostatic potential, HSE06's valence-band top lies 0.87 eV below r²SCAN's, and its conduction-band bottom 0.28 eV above r²SCAN's, whose gap is 2.37 eV with the supercell's settings. These values leave out spin–orbit coupling, which hardly changes the ground state's gap. Unless it is said below, a deep level stays put while those edges move, so its depth changes by that edge's shift.", "It isn't known whether the defect can turn negative.", "At a charge of +1, it has 2 Sb at 2.41 to 2.60 Å and 3 O at 2.75 to 2.84 Å, where O had 2 Sb at 1.93 to 1.99 Å and 2 O at 2.78 Å, and lies 0.5 Å off the site. At a charge of 0 the defect has the localised electron. 31% of its orbital is on one Sb, with 40% in all on four O and 8% on one Cl nearby. The Sb's 5 bonds to O, of 1.92 to 1.98 Å, lengthen by between 0.03 and 0.12 Å, and its bond to Cl, of 2.60 Å, lengthens by 0.16 Å.", "The following capture's numbers are only for information, and aren't settled, since the energy of one of its two charges isn't. At a charge of 0 the defect can capture a hole from the valence-band top, which frees 3.04 eV. The atoms then move, by 2.4 amu^½ Å in mass-weighted distance, and give 1.20 eV to phonons, so the emission peaks at 1.84 eV. Of that relaxation, 0.33 eV is the correction for the cell's size, mostly for the ions' polarisation beyond it. The motion and its forces are only those within the cell. By the forces that set off that motion, the phonons' mean energy is 63 meV, and so the Huang–Rhys factor is 19. That makes the band 0.65 eV wide at half its height in the cold, and 0.71 eV at 300 K. The two states' parabolas cross 0.70 eV up, which is the classical barrier to capture without light. Any error in HSE06's gap passes into these energies.", "At a charge of 0 the electron is loosely trapped. In our tests such ones came out up to 1.1 eV deeper than in HSE06, so that charge's energy and levels aren't settled.", "These numbers aren't settled, and are only for information. With the Fermi level at the valence-band top, the formation energy came out at 2.04 eV at a charge of 0. A localised carrier's energy is from an orbital of the distorted cell without it, and moves with its band edge from r²SCAN to HSE06. Counted from the valence-band top, the runs put the level (+1/0) at 3.04 eV.", "Cl₂ and O₂ are taken as no richer than at 1000 K and 1 bar, and all else is at 0 K. With the Fermi level less than 0.99 eV above the valence-band top its energy is below zero, so it would form until it had pushed the Fermi level back. The supercell's shape and volume were held, and the strain around this Cl reaches its images, so the formation energies may be too high or too low.", "Only the nearest neighbours are listed, so longer bonds may be left out. HSE06 often makes so wide a gap too narrow, by a few tenths of an eV or, in the widest, by over 2 eV, so levels may lie further from one edge or both than is given, and one just inside the true gap may be missed. The edges' error also passes into the formation energies of charged states, and of those with a shallow or localised carrier.", "The remaining notes are on the crystal's structure and ground state.", "The crystal's relaxation began in space group P2_1/m with 26 atoms in the primitive cell, and ended within 0.03 Å of the higher symmetry of space group Cmcm."]}, "run_times": {"this_property": ["Our DFT code, r²SCAN single point (26 atoms, 24 k-points): 29 s on 4 vCPUs (Intel Xeon).", "Our DFT code, r²SCAN single point (26 atoms, 120 k-points): 14 s on 16 vCPUs (AMD EPYC).", "Our DFT code, HSE06 single point (26 atoms, 24 k-points): 1.8 min on 16 vCPUs (AMD EPYC).", "Our DFT code, r²SCAN single point with band energies (26 atoms, 72 k-points, bands at 4 k-points): 9 s on 16 vCPUs (AMD EPYC).", "Our DFT code, r²SCAN DFPT Γ-point phonons, permittivity and Born charges with their ground state (26 atoms, 48 k-points, further k-points of its own for the field's response): 2.1 min on 16 vCPUs (AMD EPYC).", "pydefect, finite-size charge corrections, 19 runs: 2 to 4 s each on 4 vCPUs, summing to 47 s.", "Its runs, timed or not, include those on the perfect crystal, and any on an element, but not those behind its hull of competing phases."]}}